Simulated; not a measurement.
{"formula": "BaCuCrSe3", "space_group": "P2_1/m", "property": "altermagnetism and spin splitting", "method": {"name": "r²SCAN", "program": "dft", "known_error": "Its classing of a given order agreed with a second analysis for all 137 antiferromagnets in our tests, so it is as sure as the calculated order and structure."}, "notes": ["These values belong to the calculated collinear order, which may well not be the real one, and another order would have others.", "The remaining notes are on the crystal's structure and ground state.", "r²SCAN can choose the wrong magnetic order, or give one to a crystal that really has none."], "caution": "The crystal's structure or ground state is in some doubt; see the notes after the results.", "values": {"is_altermagnet": false, "largest_spin_moment_within_a_sphere_μB": 2.96}, "structure": {"cell": {"a": 8.128, "b": 3.98, "c": 9.095, "beta": 107.73}, "sites": [["Ba", "2e", 0.2109, 0.25, 0.2603], ["Cu", "2e", 0.0742, 0.25, 0.5864], ["Cr", "2e", 0.6707, 0.25, 0.149], ["Se", "2e", 0.1244, 0.25, 0.866], ["Se", "2e", 0.5369, 0.25, 0.858], ["Se", "2e", 0.7575, 0.25, 0.4471]], "relaxed_in": "r²SCAN", "starting_structure": "a calculated one from the Alexandria database"}, "ground_state": {"method": "r²SCAN", "program": "dft", "energy_above_hull_meV_per_atom": 17, "magnetic_order": "antiferromagnetic"}, "notes_on_the_results": {"notes": ["In the calculated order, spins are parallel out to 6.79 Å, and opposed in all of the Cr–Cr pairs at 6.98 Å and in all at 7.25 Å. The real crystal's pattern can be another.", "It isn't an altermagnet, since a translation takes one spin's atoms to the other's, which makes the two spins' bands the same at every k-point. None of the orders that were searched is one.", "The remaining notes are on the crystal's structure and ground state.", "Without a U, the gap in r²SCAN of a compound with moments on an open d shell can be several times too narrow."]}}